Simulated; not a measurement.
{"formula": "SrGa2Ge", "space_group": "Pnma", "property": "relaxed structure and formation energy", "method": {"name": "r²SCAN", "program": "dft", "known_error": "On alloys and other crystals with few anions or none in our tests, it missed measured formation enthalpies by 0.05 eV per atom and volumes by 1.5% on average. Its competing phases and elements may have used any of our builds. Put on one zero, their energies agreed within 0.13 meV per atom in nine of ten, but about one magnetic run in fifty ended in another state."}, "notes": ["A learned potential took the relaxation's first steps, and DFT finished it. No distortion of lower symmetry was looked for, except any that an order of spins or orbitals brings, so the crystal may be unstable against one.", "The hull is built from a list of measured and predicted phases of these elements, in the same method. Most of those were relaxed by a learned potential and then loosely by DFT, which in a few left the potential's cell as it was.", "The states at the Fermi level are averaged over about 0.1 eV.", "A label such as Ga1 counts that element's sites, in the structure's order.", "The formation energy is relative to fcc Sr (ferromagnetic in r²SCAN, unlike the real metal; the moments lower that metal by about 8 meV per Sr atom), α-Ga and diamond Ge.", "Our list of phases has no other structure of this formula, so none was compared."], "structure": {"cell": {"a": 7.451, "b": 4.398, "c": 11.182}, "sites": [["Sr", "4c", 0.1293, 0.25, 0.1342], ["Ga", "4c", 0.0378, 0.25, 0.6453], ["Ga", "4c", 0.1838, 0.25, 0.8501], ["Ge", "4c", 0.1526, 0.25, 0.426]], "relaxed_in": "r²SCAN", "before_relaxation": {"source": "a calculated one from the Alexandria database", "space_group": "Pnma", "cell": {"a": 7.522, "b": 4.424, "c": 11.35}, "sites": [["Sr", "4c", 0.134, 0.25, 0.1341], ["Ga", "4c", 0.0346, 0.25, 0.6456], ["Ga", "4c", 0.1777, 0.25, 0.8516], ["Ge", "4c", 0.156, 0.25, 0.4274]]}}, "values": {"formation_energy_eV_per_atom": -0.43, "energy_above_hull_meV_per_atom": 92, "cohesive_energy_eV_per_atom": 3.27, "band_gap_eV": 0.0, "states_at_fermi_level_per_eV_per_atom": 0.24, "unenhanced_sommerfeld_coefficient_mJ_per_K2_per_mol_of_atoms": 0.57, "density_g_per_cm3": 5.43, "volume_Å3_per_atom": 22.9, "magnetic_order": "none", "dimensions_of_bonding": 3, "is_polar": false, "nearest_neighbours_Å": {"Ga–Ga": 2.54, "Ga–Ge": 2.6, "Sr–Ga": 3.2}, "neighbours": {"Sr": "9 Ga at 3.20 to 3.55 Å and 4 Ge (1 at 3.27, 2 at 3.59 and 1 at 3.62 Å) [1 more Ge at 3.96 Å]", "Ga1": "2 Ga at 2.54 and 2.64 Å, 3 Ge (1 at 2.60 and 2 at 2.74 Å) and 4 Sr (2 at 3.32 and 2 at 3.53 Å)", "Ga2": "2 Ga at 2.54 and 2.64 Å, 2 Ge at 2.65 Å and 5 Sr (1 at 3.20, 2 at 3.21 and 2 at 3.55 Å)", "Ge": "5 Ga (1 at 2.60, 2 at 2.65 and 2 at 2.74 Å), 4 Sr (1 at 3.27, 2 at 3.59 and 1 at 3.62 Å) and 2 Ge at 3.57 Å [1 more Sr at 3.96 Å]"}, "lowest_mixture_of_other_formulas": [{"formula": "SrGa4", "space_group": "I4/mmm", "share_of_atoms": 0.375, "formation_energy_eV_per_atom": -0.479, "structure_is_from": "the Materials Project"}, {"formula": "Sr3Ga4Ge6", "space_group": "C2/m", "share_of_atoms": 0.325, "formation_energy_eV_per_atom": -0.468, "structure_is_by_analogy": true}, {"formula": "SrGaGe", "space_group": "P6_3/mmc", "share_of_atoms": 0.3, "formation_energy_eV_per_atom": -0.636, "structure_is_from": "the Materials Project"}], "energy_above_that_mixture_meV_per_atom": 92}, "notes_on_the_results": {"notes": ["No moments survive from a start with parallel spins.", "It has no gap, as the valence and conduction bands overlap, by at least 0.33 eV."]}, "run_times": {"relaxation_and_ground_state": ["The learned potential PET-MAD, first guess at the structure, which DFT may not use (16 atoms): 14 s on 4 vCPUs (Intel Xeon).", "r²SCAN single point, 2 runs (16 atoms): 17 s (96 k-points, light settings) and 44 s (30 k-points, spin-polarised) on 4 vCPUs (Intel Xeon).", "r²SCAN single point, 2 runs (16 atoms): 14 s (96 k-points, spin-polarised, light settings) and 16 s (240 k-points) on 16 vCPUs (Intel Xeon).", "r²SCAN relaxation, 2 runs (16 atoms): 22 s (240 k-points, 5 steps) and 23 s (120 k-points, 7 steps) on 16 vCPUs (Intel Xeon).", "r²SCAN single point with band energies, 4 runs (16 atoms, 126 k-points): from 10 s (bands at 44 k-points) to 32 s (bands at 372 k-points) on 16 vCPUs (Intel Xeon), summing to 78 s.", "Together these used 46 vCPU-minutes."]}}